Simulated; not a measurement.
{"formula": "CaZnH4", "space_group": "Cmcm", "property": "effective masses", "method": {"name": "r²SCAN without spin–orbit coupling or phonons, as the bare bands' conductivity masses, averaged over each edge's carriers at 300 K", "program": "The DFT code and BoltzTraP2 26.3.1", "known_error": "In our tests against HSE06 with spin–orbit coupling, r²SCAN's mean masses were 8% off for the electrons of 12 semiconductors and 13% off for the holes of nine, which were mostly too light."}, "notes": ["A carrier's mass is the harmonic mean over directions.", "The distance to the next band is the least at one k-point, among the states within 0.1 eV of the edge.", "Coordinates of k are in the reciprocal axes of the conventional cell.", "The remaining notes are on the crystal's structure and ground state.", "The gap in r²SCAN is typically 20 to 30% too narrow, by our tests."], "structure": {"cell": {"a": 6.799, "b": 6.131, "c": 6.969}, "sites": [["Ca", "4c", 0, 0.1432, 0.25], ["Zn", "4c", 0, 0.646, 0.25], ["H", "8f", 0, 0.1806, 0.5719], ["H", "8g", 0.1873, 0.4823, 0.25]], "relaxed_in": "r²SCAN", "starting_structure": "a calculated one, made by putting other elements into a structure from the Materials Project or the Crystallography Open Database and relaxing it with the learned potential PET-OMat"}, "values": {"electron_mass_mₑ": 0.58, "electron_masses_by_direction_mₑ": {"along b": 0.41, "along c": 0.62, "along a": 0.9}, "electron_density_of_states_mass_mₑ": 0.95, "effective_density_of_conduction_states_at_300_K_per_cm3": 2.3e+19, "conduction_bottom_at": "near k = (0.76, 0, 0)", "distance_to_the_next_conduction_band_eV": 0.25, "hole_mass_mₑ": 0.8, "hole_masses_by_direction_mₑ": {"along c": 0.47, "along b": 0.81, "along a": 2.6}, "hole_density_of_states_mass_mₑ": 0.98, "effective_density_of_valence_states_at_300_K_per_cm3": 2.4e+19, "valence_top_at": "Γ", "distance_to_the_next_valence_band_eV": 0.1}, "ground_state": {"method": "r²SCAN", "program": "dft", "energy_above_hull_meV_per_atom": 15, "magnetic_order": "none"}, "notes_on_the_results": {"notes": ["The remaining notes are on the crystal's structure and ground state.", "The crystal lies 15 meV per atom above another structure of this formula, one built by analogy with a form of CaBeH₄, in space group P2_1/c."]}, "run_times": {"this_property": ["r²SCAN single point with band energies, 3 runs (12 atoms, 72 k-points): from 5 s (bands at 1 k-point) to 8 s (bands at 69 k-points) on 4 vCPUs (Intel Xeon), summing to 19 s.", "r²SCAN single point with band energies, 4 runs (12 atoms, 72 k-points): from 6 s (bands at 248 k-points) to 10 s (bands at 320 k-points) on 16 vCPUs (Intel Xeon), summing to 29 s.", "BoltzTraP2, band interpolation and Boltzmann transport (12 atoms, 4 bands, 591 irreducible k-points): 28 s on 4 vCPUs (Intel Xeon).", "Together these used 11 vCPU-minutes."]}}